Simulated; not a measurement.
{"formula": "Ca4Sb2O", "space_group": "I4/mmm", "property": "effective masses", "method": {"name": "r²SCAN+rVV10 without spin–orbit coupling or phonons, as the bare bands' conductivity masses, averaged over each edge's carriers at 300 K", "program": "The DFT code and BoltzTraP2 26.3.1", "known_error": "In our tests against HSE06 with spin–orbit coupling, r²SCAN's mean masses were 8% off for the electrons of 12 semiconductors and 13% off for the holes of nine, which were mostly too light."}, "notes": ["A carrier's mass is the harmonic mean over directions.", "The distance to the next band is the least at one k-point, among the states within 0.1 eV of the edge.", "Spin–orbit coupling on its heavy atoms can change the masses markedly.", "Spin–orbit coupling splits a degenerate valence top, and can make the holes' density-of-states mass lighter.", "Coordinates of k are in the reciprocal axes of the conventional cell.", "The remaining notes are on the crystal's structure and ground state.", "The gap in r²SCAN+rVV10 is typically 20 to 30% too narrow, by our tests.", "With spin–orbit coupling a gap in r²SCAN+rVV10 is usually too narrow, so it needn't be nearer the real one than the gap without."], "values": {"electron_mass_mₑ": 0.26, "electron_masses_by_direction_mₑ": {"in the ab plane": 0.19, "along c": 1.1}, "electron_density_of_states_mass_mₑ": 0.32, "effective_density_of_conduction_states_at_300_K_per_cm3": 4.6e+18, "conduction_bottom_at": "zone-boundary point k = (0, 0, 1)", "distance_to_the_next_conduction_band_eV": 0.52, "hole_mass_mₑ": 0.45, "hole_masses_by_direction_mₑ": {"in the ab plane": 0.39, "along c": 0.66}, "hole_density_of_states_mass_mₑ": 0.86, "effective_density_of_valence_states_at_300_K_per_cm3": 2e+19, "valence_top_at": "Γ", "distance_to_the_next_valence_band_eV": 0.0}, "structure": {"cell": {"a": 4.667, "c": 16.214}, "sites": [["Ca", "4c", 0, 0.5, 0], ["Ca", "4e", 0, 0, 0.1651], ["Sb", "4e", 0, 0, 0.3607], ["O", "2a", 0, 0, 0]], "relaxed_in": "r²SCAN+rVV10", "starting_structure": "a calculated one from the Open Quantum Materials Database"}, "ground_state": {"method": "r²SCAN+rVV10", "program": "dft", "energy_above_hull_meV_per_atom": 0, "magnetic_order": "none"}, "notes_on_the_results": {"notes": ["Two bands meet at the valence top, to within 5 meV.", "The remaining notes are on the crystal's structure and ground state.", "The crystal's relaxation began in space group I4mm with 7 atoms in the primitive cell, and ended within 0.03 Å of the higher symmetry of space group I4/mmm."]}, "run_times": {"this_property": ["r²SCAN+rVV10 single point with band energies, 2 runs (7 atoms, 75 k-points): 16 s (bands at 48 k-points) and 24 s (bands at 75 k-points) on 4 vCPUs (AMD EPYC).", "r²SCAN+rVV10 single point with band energies, 4 runs (7 atoms, 75 k-points): from 7 s (bands at 152 k-points) to 15 s (bands at 320 k-points) on 16 vCPUs (AMD EPYC), summing to 41 s.", "BoltzTraP2, band interpolation and Boltzmann transport (7 atoms, 4 bands, 466 irreducible k-points): 16 s on 4 vCPUs (Intel Xeon).", "Together these used 15 vCPU-minutes."]}}